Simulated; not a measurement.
{"material": "amorphous Ta₀.₈Ca₀.₂O₂.₂ on GaN", "family": "amorphous insulators on GaN and silicon carbide", "design": {"channel": "GaN", "host": "Ta", "guest": "Ca", "share": 0.2, "nitrogen": 0}, "what": "one cell of amorphous Ta₀.₈Ca₀.₂O₂.₂", "formula": "Ca6Ta24O66", "method": "Quenched from the melt with the learned potential PET-MAD, which also gave the vibrations, and relaxed with its cell in r²SCAN (our DFT code). The gap with vibrations is from one snapshot, so its difference from the gap at rest is noisy. A gap is at Γ. It passes over one filled level for every 20 anions, and up to as many empty ones that are spread over fewer than ten atoms. The optical permittivity is from r²SCAN in VASP.", "check_against_measurements": {"summary": "Barriers for holes were compared with 18 photoemission values from three groups, mostly of simple oxides on GaN. A change of insulator within one group's values was 0.63 eV off, against 1.03 eV for predicting no change, but among the metal oxides alone it was hardly better than predicting no change. Barriers for electrons failed the same check (1.6 eV off, no better than no change), and oxynitrides, the interface's own dipole and the other properties are unchecked.", "properties": {"barrier for holes": {"bar": "missed, with an error in a change of 0.63 eV, where 0.5 was allowed and predicting no change gives 1.03", "least_change_taken_as_resolved": "0.65 eV"}}, "failed": {"barrier for electrons": "an error in a change of 1.63 eV, against a bar of 0.50 and 1.60 for predicting no change"}}, "known_limit": "Against 12 measured cases on GaN and SiC, ten of this method's conduction edges were within about 0.8 eV, as often high as low. MgO's was about 3 eV too low, and that of an oxide of Al and Ti 1.5 eV too high. So a change in the barrier for electrons between insulators was no better than predicting none.", "caveats": ["By our own rule, a cell is partly crystallised if its cations' strongest Bragg peak is over half a perfect crystal's. Glassy ones have 0.15 to 0.4 of it, and some lie between.", "The hybrid's gaps of these glasses can miss those of real films by about 2 eV either way. Silica's is 9.9 eV against a measured 8.9 (Afanas'ev and Stesmans, 2000), and MgO's barriers on GaN are 2.3 eV for holes and 0.1 for electrons, against a measured 1.2 and 2.8 (Supardan and colleagues, 2019)."], "quench_ps": 13.8, "partly_crystallised": false, "density_g_cm3": 6.439, "optical_permittivity_zz": 3.728, "gap_ev": {"r2scan": 3.926, "hse06": 4.984, "dielectric_dependent_pbe0": 5.922, "dielectric_dependent_pbe0_with_vibrations": 5.759}, "cations": {"Ca": {"anions_around": 6.333, "median_bond_angstrom": 2.42}, "Ta": {"anions_around": 5.417, "median_bond_angstrom": 1.948}}, "largest_force_left_ev_angstrom": 0.043, "structure_from_learned_potential": {"lattice_angstrom": [[11.367, 0.0, 0.0], [0.0, 11.367, 0.0], [0.0, 0.0, 11.367]], "sites_fractional": [["O", 0.2129, 0.7183, 0.5054], ["Ta", 0.3037, 0.8498, 0.4786], ["O", 0.9878, 0.2666, 0.5922], ["O", 0.7689, 0.5416, 0.39], ["Ta", 0.5854, 0.6153, 0.1193], ["O", 0.6393, 0.7483, 0.4499], ["O", 0.8818, 0.5073, 0.7983], ["Ta", 0.1432, 0.0382, 0.2992], ["O", 0.7369, 0.6473, 0.1709], ["O", 0.0693, 0.5457, 0.9322], ["O", 0.416, 0.464, 0.7017], ["O", 0.6588, 0.9083, 0.9484], ["O", 0.0676, 0.3277, 0.8301], ["O", 0.4829, 0.7555, 0.8275], ["Ta", 0.3684, 0.3093, 0.6795], ["Ta", 0.1697, 0.998, 0.9799], ["O", 0.963, 0.7211, 0.059], ["O", 0.3777, 0.2448, 0.534], ["Ta", 0.3282, 0.7023, 0.1831], ["O", 0.0758, 0.4013, 0.3915], ["O", 0.8842, 0.3232, 0.2452], ["O", 0.3141, 0.0731, 0.2745], ["Ta", 0.8053, 0.7008, 0.4283], ["Ta", 0.1901, 0.2687, 0.9392], ["Ta", 0.6759, 0.4686, 0.5167], ["O", 0.1922, 0.9722, 0.4498], ["O", 0.2202, 0.4039, 0.6117], ["O", 0.6678, 0.1494, 0.8935], ["O", 0.1197, 0.9679, 0.1457], ["O", 0.2304, 0.3612, 0.2097], ["O", 0.4008, 0.5819, 0.0576], ["O", 0.8159, 0.1323, 0.3789], ["Ta", 0.9075, 0.6041, 0.1512], ["Ca", 0.3437, 0.5676, 0.5458], ["O", 0.5397, 0.4712, 0.1842], ["Ta", 0.6575, 0.3018, 0.8067], ["O", 0.0414, 0.5146, 0.1932], ["O", 0.0526, 0.3201, 0.0503], ["Ta", 0.8458, 0.9919, 0.4604], ["O", 0.4379, 0.2754, 0.1555], ["O", 0.6558, 0.8175, 0.6941], ["O", 0.9925, 0.9782, 0.3517], ["O", 0.2781, 0.2339, 0.8005], ["O", 0.5275, 0.025, 0.1113], ["Ta", 0.6779, 0.0633, 0.0328], ["O", 0.2528, 0.899, 0.6503], ["O", 0.5852, 0.4079, 0.894], ["O", 0.8019, 0.8635, 0.3608], ["Ta", 0.4591, 0.1278, 0.2205], ["Ta", 0.1194, 0.702, 0.9144], ["Ta", 0.3699, 0.8677, 0.7638], ["O", 0.4558, 0.9414, 0.463], ["O", 0.3033, 0.8094, 0.3067], ["O", 0.8201, 0.0151, 0.0852], ["O", 0.6801, 0.2018, 0.1412], ["Ca", 0.5296, 0.1259, 0.537], ["Ta", 0.5716, 0.8537, 0.5547], ["O", 0.5217, 0.237, 0.7216], ["Ta", 0.6525, 0.7769, 0.8559], ["O", 0.9021, 0.7563, 0.5532], ["Ta", 0.7465, 0.248, 0.2874], ["Ca", 0.956, 0.1643, 0.7483], ["O", 0.9317, 0.0048, 0.5985], ["O", 0.0797, 0.8711, 0.9239], ["Ta", 0.0642, 0.3531, 0.2282], ["Ca", 0.4291, 0.5632, 0.8651], ["O", 0.2129, 0.729, 0.0694], ["Ca", 0.0668, 0.8509, 0.6107], ["Ta", 0.8902, 0.6381, 0.7005], ["Ta", 0.3678, 0.4294, 0.1423], ["O", 0.2461, 0.1466, 0.0389], ["O", 0.6997, 0.3705, 0.6554], ["O", 0.7516, 0.6042, 0.5987], ["O", 0.0297, 0.7151, 0.7596], ["Ta", 0.0669, 0.3982, 0.5539], ["O", 0.309, 0.949, 0.8993], ["O", 0.3177, 0.5584, 0.2605], ["Ta", 0.9453, 0.4116, 0.9187], ["O", 0.6772, 0.3359, 0.4065], ["O", 0.833, 0.2963, 0.8589], ["O", 0.2992, 0.3913, 0.9882], ["O", 0.0868, 0.1066, 0.8916], ["Ca", 0.9231, 0.8819, 0.1863], ["O", 0.0879, 0.1876, 0.2864], ["O", 0.4963, 0.7421, 0.1786], ["O", 0.2595, 0.7054, 0.8308], ["O", 0.8054, 0.7215, 0.8252], ["O", 0.9198, 0.6893, 0.301], ["O", 0.4796, 0.9655, 0.6983], ["O", 0.5286, 0.5151, 0.4964], ["O", 0.5669, 0.1456, 0.3377], ["O", 0.8576, 0.4774, 0.0474], ["O", 0.6171, 0.6397, 0.958], ["O", 0.6866, 0.9865, 0.5284], ["O", 0.9857, 0.5336, 0.5964], ["O", 0.4254, 0.7611, 0.5916]]}, "structure_after_r2scan": {"lattice_angstrom": [[11.194, -0.154, 0.233], [-0.154, 12.017, -0.001], [0.233, -0.001, 10.818]], "sites_fractional": [["O", 0.216, 0.6941, 0.4932], ["Ta", 0.2813, 0.8329, 0.4847], ["O", 0.9775, 0.248, 0.6059], ["O", 0.8031, 0.561, 0.3734], ["Ta", 0.5979, 0.6113, 0.1067], ["O", 0.6449, 0.7474, 0.4382], ["O", 0.8613, 0.5377, 0.8429], ["Ta", 0.1433, 0.045, 0.2959], ["O", 0.7419, 0.6583, 0.168], ["O", 0.0796, 0.5345, 0.9292], ["O", 0.4245, 0.4639, 0.6837], ["O", 0.6667, 0.9211, 0.9305], ["O", 0.0597, 0.3293, 0.8278], ["O", 0.4811, 0.7697, 0.8462], ["Ta", 0.3767, 0.3153, 0.6692], ["Ta", 0.1519, 0.996, 0.96], ["O", 0.9727, 0.691, 0.067], ["O", 0.389, 0.2482, 0.5201], ["Ta", 0.3396, 0.6904, 0.1882], ["O", 0.0633, 0.3904, 0.4176], ["O", 0.8972, 0.2921, 0.2481], ["O", 0.3194, 0.0793, 0.2592], ["Ta", 0.8196, 0.7175, 0.4412], ["Ta", 0.1864, 0.2907, 0.936], ["Ta", 0.6901, 0.4823, 0.4973], ["O", 0.1809, 0.9549, 0.4317], ["O", 0.2235, 0.3921, 0.6112], ["O", 0.7029, 0.1522, 0.8662], ["O", 0.1147, 0.9716, 0.1423], ["O", 0.2379, 0.3751, 0.2196], ["O", 0.4114, 0.5735, 0.0507], ["O", 0.7906, 0.1489, 0.4169], ["Ta", 0.9077, 0.5963, 0.1883], ["Ca", 0.3428, 0.552, 0.51], ["O", 0.5531, 0.4721, 0.1778], ["Ta", 0.6596, 0.3135, 0.7981], ["O", 0.0331, 0.5047, 0.226], ["O", 0.0536, 0.3385, 0.0584], ["Ta", 0.8387, 0.0064, 0.4668], ["O", 0.4419, 0.2795, 0.1427], ["O", 0.6481, 0.805, 0.6795], ["O", 0.9765, 0.0163, 0.3456], ["O", 0.2766, 0.2421, 0.7935], ["O", 0.531, 0.0393, 0.0913], ["Ta", 0.6915, 0.0669, 0.0132], ["O", 0.2276, 0.8797, 0.6562], ["O", 0.5798, 0.4057, 0.8949], ["O", 0.8169, 0.8711, 0.3768], ["Ta", 0.4673, 0.1392, 0.2082], ["Ta", 0.1199, 0.689, 0.9306], ["Ta", 0.3611, 0.8527, 0.7644], ["O", 0.4386, 0.92, 0.4492], ["O", 0.3046, 0.7989, 0.3006], ["O", 0.8296, 0.0169, 0.0724], ["O", 0.6875, 0.1968, 0.1314], ["Ca", 0.5091, 0.104, 0.5446], ["Ta", 0.5612, 0.8482, 0.5384], ["O", 0.5256, 0.2385, 0.7186], ["Ta", 0.6581, 0.7869, 0.849], ["O", 0.9214, 0.7567, 0.5695], ["Ta", 0.7437, 0.2413, 0.2896], ["Ca", 0.919, 0.1612, 0.7721], ["O", 0.901, 0.0078, 0.6198], ["O", 0.0784, 0.8508, 0.9358], ["Ta", 0.0684, 0.3473, 0.2468], ["Ca", 0.434, 0.5773, 0.8449], ["O", 0.2157, 0.7036, 0.0796], ["Ca", 0.0239, 0.8827, 0.7115], ["Ta", 0.8976, 0.6342, 0.71], ["Ta", 0.3817, 0.4305, 0.1413], ["O", 0.1937, 0.1517, 0.0129], ["O", 0.7001, 0.3902, 0.6449], ["O", 0.7612, 0.6102, 0.5925], ["O", 0.0413, 0.6974, 0.7668], ["Ta", 0.0592, 0.3784, 0.588], ["O", 0.3003, 0.9516, 0.8944], ["O", 0.3399, 0.5561, 0.2766], ["Ta", 0.9393, 0.4268, 0.9356], ["O", 0.6874, 0.3613, 0.3776], ["O", 0.8278, 0.3242, 0.8607], ["O", 0.3059, 0.3956, 0.9832], ["O", 0.0595, 0.0476, 0.838], ["Ca", 0.9269, 0.8759, 0.179], ["O", 0.1128, 0.196, 0.2938], ["O", 0.509, 0.7318, 0.1679], ["O", 0.265, 0.7063, 0.8354], ["O", 0.8196, 0.7523, 0.8126], ["O", 0.9407, 0.7163, 0.3069], ["O", 0.4702, 0.9525, 0.6886], ["O", 0.5454, 0.5293, 0.4749], ["O", 0.5668, 0.1542, 0.3392], ["O", 0.8538, 0.4703, 0.0798], ["O", 0.6301, 0.642, 0.9362], ["O", 0.6665, 0.9794, 0.5187], ["O", 0.9759, 0.5077, 0.6285], ["O", 0.4126, 0.7578, 0.5996]]}, "run_times": ["r²SCAN and HSE06 on the channel's crystal in our DFT code (4 atoms): 11 s on 16 vCPUs (Intel Xeon).", "melt, quench and vibrations of the glass with PET-MAD, 6 runs (96 atoms): 1,748 to 2,634 s each on 4 vCPUs (AMD EPYC).", "r²SCAN relaxation of the glass in our DFT code, 6 runs (96 atoms): 156 to 643 s each on 16 vCPUs (AMD EPYC, Intel Xeon).", "levels of the glass in our DFT code, once with HSE06 and twice with dielectric-dependent PBE0, 6 runs (96 atoms): 288 to 598 s each on 16 vCPUs (Intel Xeon).", "melt and quench of the insulator on the channel with PET-MAD, 10 runs (289 atoms): 1,158 to 1,967 s each on 16 vCPUs (AMD EPYC, Intel Xeon).", "r²SCAN relaxation of the stack in our DFT code, 10 runs (379 atoms): 460 to 1,231 s each on 16 vCPUs (AMD EPYC, Intel Xeon)."]}